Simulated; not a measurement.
{"formula": "Ba4GeP4", "space_group": "P-43n", "property": "electronic permittivity and Born charges", "method": {"name": "HSE06 perturbation theory, with the ions held, on the structure from r²SCAN+rVV10", "program": "dft", "known_error": "In our tests of HSE06 on 19 crystals without moments, the electronic permittivity was typically 2% from the measured one, and at worst 35% too low."}, "notes": ["The indices and the reflectance, at normal incidence, hold well below the gap and above the vibrations, and the polarisability is by Clausius and Mossotti's relation.", "Tensors have x along a and y in the plane of a and b, and a Born tensor is that of the atom at its site's listed position, with a row for each direction of the field. An element's sites are numbered in the structure's order.", "The structure's stability wasn't tested in HSE06.", "The remaining notes are on the crystal's structure and ground state.", "The gap in r²SCAN+rVV10 is typically 20 to 30% too narrow, by our tests."], "caution": "Some of these results are doubtful; see the notes after them.", "values": {"electronic_permittivity": 7.44, "refractive_index": 2.73, "principal_refractive_indices": [2.727, 2.727, 2.727], "birefringence": 0.0, "reflectance_below_the_gap": 0.215, "electronic_polarisability_Å3_per_formula_unit": 45.7, "electronic_permittivity_tensor": [[7.44, 0, 0], [0, 7.44, 0], [0, 0, 7.44]], "born_charges_e": [{"site": "Ba1", "mean": 2.66, "tensor": [[2.66, 0.5, 0.12], [0.12, 2.66, 0.5], [0.5, 0.12, 2.66]]}, {"site": "Ba2", "mean": 2.65, "tensor": [[2.69, 0.47, 0.49], [0.08, 2.71, 0.43], [0.14, 0.18, 2.56]]}, {"site": "Ge1", "mean": 1.94}, {"site": "Ge2", "mean": 1.99, "tensor": [[1.94, 0, 0], [0, 2.01, 0.04], [0, -0.04, 2.01]]}, {"site": "P1", "mean": -3.12, "tensor": [[-3.12, -0.31, -0.37], [-0.37, -3.12, -0.31], [-0.31, -0.37, -3.12]]}, {"site": "P2", "mean": -3.16, "tensor": [[-3.18, -0.47, -0.41], [-0.43, -3.24, -0.32], [-0.49, -0.35, -3.05]]}]}, "structure": {"cell": {"a": 13.096}, "sites": [["Ba", "8e", 0.1451, 0.1451, 0.1451], ["Ba", "24i", 0.0949, 0.3549, 0.8675], ["Ge", "2a", 0, 0, 0], ["Ge", "6c", 0.25, 0.5, 0], ["P", "8e", 0.3956, 0.3956, 0.3956], ["P", "24i", 0.1035, 0.3489, 0.6119]], "relaxed_in": "r²SCAN+rVV10", "starting_structure": "a calculated one from the Materials Project"}, "ground_state": {"method": "r²SCAN+rVV10", "program": "dft", "energy_above_hull_meV_per_atom": 0, "magnetic_order": "none"}, "notes_on_the_results": {"notes": ["Those differ slightly, which adds to the error of any difference between the runs, and can by itself fail a check.", "The field's k-mesh was a little too coarse. So HSE06's response is corrected by two thirds of the change that r²SCAN shows from that mesh to a converged one, since HSE06's electronic permittivity changed by about that share in our tests. Uncorrected, the mean electronic permittivity is 7.21.", "Where the gap without exact exchange is narrow or closed, as it is here, HSE06's electronic permittivity can be far off."]}, "run_times": {"this_property": ["HSE06 single point (72 atoms, 4 k-points): 1.9 min on 16 vCPUs (Intel Xeon).", "HSE06 DFPT permittivity and Born charges with their ground state (72 atoms, 4 k-points): 1.7 h on 32 vCPUs (Intel Xeon).", "r²SCAN DFPT permittivity and Born charges with their ground state (72 atoms, 4 k-points): 13 min on 16 vCPUs (Intel Xeon).", "r²SCAN DFPT permittivity and Born charges with their ground state (72 atoms, 3×3×3 k-mesh, further k-points of its own for the field's response): 2.0 min on 16 vCPUs (AMD EPYC).", "Together these used 58 vCPU-hours."]}}